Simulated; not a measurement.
{"formula": "RbLi2Mg2F7", "space_group": "I4/mmm", "property": "electric field gradients and quadrupole couplings", "method": {"name": "r²SCAN", "program": "dft", "known_error": "In our tests on 74 crystals, 83 quadrupole couplings of various elements lay typically 10% from the measured ones, and within 25% four times in five, though small ones can be far off."}, "notes": ["The gradients are for atoms at rest. Vzz is the tensor's principal value of largest size. A coupling is the size of eQVzz/h, for the isotope's tabulated quadrupole moment Q (Stone, IAEA, INDC(NDS)-0833, 2021). A site's number counts its element's sites in the structure's order.", "The remaining notes are on the crystal's structure and ground state.", "The gap of a halide in r²SCAN is typically 25 to 35% too narrow, by our tests."], "structure": {"cell": {"a": 4, "c": 16.723}, "sites": [["Rb", "2a", 0, 0, 0], ["Li", "4d", 0, 0.5, 0.25], ["Mg", "4e", 0, 0, 0.3805], ["F", "2b", 0, 0, 0.5], ["F", "4e", 0, 0, 0.263], ["F", "8g", 0, 0.5, 0.1248]], "relaxed_in": "r²SCAN", "starting_structure": "a calculated one from the Alexandria database"}, "values": {"sites": {"Rb": {"Vzz_1e21_V_per_m2": -1.67, "asymmetry": 0.0, "isotope": "87Rb", "quadrupole_coupling_size_MHz": 5.38, "highest_NQR_line_MHz": 2.69}, "Li": {"Vzz_1e21_V_per_m2": 0.028, "asymmetry": 0.0, "isotope": "7Li", "quadrupole_coupling_size_MHz": 0.027, "highest_NQR_line_MHz": 0.013}, "Mg": {"Vzz_1e21_V_per_m2": -0.176, "asymmetry": 0.0, "Vzz_axis": "along c (towards a neighbouring F)", "isotope": "25Mg", "quadrupole_coupling_size_MHz": 0.848, "highest_NQR_line_MHz": 0.254}, "F1": {"Vzz_1e21_V_per_m2": 5.14, "asymmetry": 0.0}, "F2": {"Vzz_1e21_V_per_m2": -0.23, "asymmetry": 0.0}, "F3": {"Vzz_1e21_V_per_m2": 4.75, "asymmetry": 0.73}}}, "ground_state": {"method": "r²SCAN", "program": "dft", "energy_above_hull_meV_per_atom": 16, "magnetic_order": "none"}, "run_times": {"this_property": ["r²SCAN single point with electric field gradients (12 atoms, 400 k-points): 7 s on 4 vCPUs (AMD EPYC)."]}}